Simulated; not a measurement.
{"formula": "Sc4AgAu2Zn", "space_group": "R-3m", "property": "Bader charges", "method": {"name": "r²SCAN, with Bader's analysis of the density", "program": "our DFT code", "known_error": "In our tests on over 100 crystals, our DFT code's and VASP's mean charges of an element differed by 0.01 e in the median, and by about 0.3 e at most, in perchlorates, where our DFT code's match a calculation with all the electrons."}, "notes": ["A Bader charge is not an oxidation state: in a salt it's usually smaller, and in an alloy it also counts how the atoms share the space.", "Our own script averages the atoms' charges, and gives any maximum of the density on a bond between two like atoms of a non-metal or metalloid to those atoms.", "Electrons between the atoms, as in an electride, count as an atom's unless the density has a maximum there.", "The values leave out spin–orbit coupling."], "structure": {"cell": {"a": 4.772, "c": 23.418}, "sites": [["Sc", "6c", 0, 0, 0.126], ["Sc", "6c", 0, 0, 0.3762], ["Ag", "3a", 0, 0, 0], ["Au", "6c", 0, 0, 0.2483], ["Zn", "3b", 0, 0, 0.5]], "relaxed_in": "r²SCAN", "starting_structure": "a calculated one from the Alexandria database"}, "values": {"mean_charges_e": {"Sc": 1.59, "Ag": -1.21, "Au": -2.08, "Zn": -1.0}, "mean_basin_volumes_Å3": {"Sc": 11.5, "Ag": 25.0, "Au": 30.5, "Zn": 22.0}}, "ground_state": {"method": "r²SCAN", "program": "our DFT code", "energy_above_hull_meV_per_atom": 13, "magnetic_order": "none"}, "run_times": {"this_property": ["Our DFT code, r²SCAN single point with Bader charges (8 atoms, 784 k-points): 27 s on 4 vCPUs (AMD EPYC)."]}}